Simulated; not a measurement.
{"formula": "NiCu", "space_group": "Pmma", "property": "relaxed structure and formation energy", "method": {"name": "r²SCAN", "program": "dft", "known_error": "On magnetic metals in our tests, it missed measured formation enthalpies by 0.08 eV per atom and volumes by 2% on average. Its competing phases and elements may have used any of our builds. Put on one zero, their energies agreed within 0.13 meV per atom in nine of ten, but about one magnetic run in fifty ended in another state."}, "notes": ["A learned potential took the relaxation's first steps, and DFT finished it. No distortion of lower symmetry was looked for, except any that an order of spins or orbitals brings, so the crystal may be unstable against one.", "The hull is built from a list of measured and predicted phases of these elements, in the same method. Most of those were relaxed by a learned potential and then loosely by DFT, which in a few left the potential's cell as it was.", "In our tests the cohesive energies of 22 transition metals missed by 0.4 eV per atom on average, and a compound carries its elements' errors in proportion.", "The states at the Fermi level are averaged over about 0.1 eV.", "The formation energy is relative to ferromagnetic fcc Ni and fcc Cu."], "caution": "Some of these results are doubtful; see the notes after them.", "structure": {"cell": {"a": 4.08, "b": 2.485, "c": 4.315}, "sites": [["Ni", "2e", 0.25, 0, 0.1591], ["Cu", "2f", 0.25, 0.5, 0.6632]], "relaxed_in": "r²SCAN", "before_relaxation": {"source": "a calculated one from the Open Quantum Materials Database", "space_group": "Pmma", "cell": {"a": 4.098, "b": 2.562, "c": 4.26}, "sites": [["Ni", "2e", 0.25, 0, 0.1677], ["Cu", "2f", 0.25, 0.5, 0.6709]]}}, "values": {"formation_energy_eV_per_atom": 0.083, "energy_above_hull_meV_per_atom": 83, "cohesive_energy_eV_per_atom": 4.19, "band_gap_eV": 0.0, "states_at_fermi_level_per_eV_per_atom": 0.83, "unenhanced_sommerfeld_coefficient_mJ_per_K2_per_mol_of_atoms": 1.95, "density_g_per_cm3": 9.28, "volume_Å3_per_atom": 10.94, "magnetic_order": "antiferromagnetic", "kind_of_order_is_decided_in_this_method": false, "net_moment_μB_per_formula_unit": 0.0, "dimensions_of_bonding": 3, "is_polar": false, "nearest_neighbours_Å": {"Ni–Ni": 2.46, "Ni–Cu": 2.47}, "neighbours": {"Ni": "4 Ni (2 at 2.46 and 2 at 2.49 Å) and 8 Cu (2 at 2.47, 2 at 2.50 and 4 at 2.51 Å) [anticuboctahedron]", "Cu": "8 Ni (2 at 2.47, 2 at 2.50 and 4 at 2.51 Å) and 4 Cu (2 at 2.48 and 2 at 2.49 Å) [anticuboctahedron]"}, "lowest_mixture_of_other_formulas": [{"formula": "Cu", "share_of_atoms": 0.5}, {"formula": "Ni", "share_of_atoms": 0.5}], "energy_above_that_mixture_meV_per_atom": 83}, "notes_on_the_results": {"notes": ["Another structure of this formula, one from the Materials Project in space group R-3m, lies 44 meV per atom below the crystal. That structure has a formation energy of 0.039 eV per atom and 10.9 Å³ per atom, and is listed with 2 atoms in its primitive cell. On its own mesh of k-points, that structure's gap is zero in r²SCAN.", "The magnetic order is undecided, since the lowest states are too close to rank with confidence. DFT often gives a metal weak moments that the real one lacks, so this one's may not be real."]}, "run_times": {"relaxation_and_ground_state": ["The learned potential PET-OMat, first guess at the structure, which DFT may not use (4 atoms): 7 s on 4 vCPUs (Intel Xeon).", "r²SCAN single point, 7 runs: from 8 s (4 atoms, 192 k-points, spin-polarised) to 36 s (8 atoms, 504 k-points, spin-polarised, light settings) on 4 vCPUs (AMD EPYC), summing to 2.1 min.", "r²SCAN single point, 5 runs (spin-polarised): from 11 s (8 atoms, 8×8×8 k-mesh, light settings) to 26 s (16 atoms, 252 k-points, light settings) on 16 vCPUs (AMD EPYC), summing to 82 s.", "r²SCAN relaxation, 4 runs (spin-polarised): from 10 s (4 atoms, 840 k-points, 6 steps) to 31 s (8 atoms, 2,400 k-points, 4 steps) on 16 vCPUs (AMD EPYC), summing to 1.7 min.", "r²SCAN single point, 5 runs (spin-polarised, light settings): from 49 s (8 atoms, 504 k-points) to 2.5 min (4 atoms, 1,008 k-points) on 4 vCPUs (AMD EPYC), summing to 6.3 min.", "r²SCAN single point (8 atoms, 504 k-points, spin-polarised, light settings): 23 s on 16 vCPUs (AMD EPYC).", "r²SCAN single point with band energies (8 atoms, 2,400 k-points, bands at 425 k-points, spin-polarised): 36 s on 16 vCPUs (AMD EPYC).", "Together these used 98 vCPU-minutes."]}}